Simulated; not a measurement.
{"formula": "Mg3Bi2", "space_group": "P-3m1", "property": "point defect", "of": {"defect": "O on Bi's site"}, "method": {"name": "r²SCAN+rVV10 supercell at one k-point, searched from several starting structures in PBEsol, corrected for its size, and set against HSE06's band edges", "program": "VASP 6.6.1, with our DFT code for the band edges and the permittivity, and pydefect 0.10.1 for the correction"}, "notes": ["Charges from +1 to −1 were calculated, in a supercell of 50 atoms whose images lie 10.9 Å apart. There, at one mean-value k-point, away from Γ, VASP relaxed eleven defect structures with PBEsol, and then, with r²SCAN+rVV10, the best at each charge that the defect held. A relaxation stops, often at its first step in the second functional, once it is predicted to gain under 4 meV more in the first or 8 meV in the second, and that gain is counted. One that runs out of steps may have up to 50 meV left. The size correction (after Kumagai and Oba) uses a static permittivity of 27 to 31 by axis, from our DFT code's perturbation theory with r²SCAN. That functional gives this crystal a direct gap of only 0.47 eV, so the permittivity is a rough one, from a coarse k-mesh that avoids the points of high symmetry.", "O₂ is taken as no richer than at 1000 K and 1 bar, and all else is at 0 K.", "Only the nearest neighbours are listed, so longer bonds may be left out.", "The remaining notes are on the crystal's structure and ground state.", "Without spin–orbit coupling, the gap in r²SCAN+rVV10 of a compound of Pb, Bi or Po can be far wider than the real one, as it is in PbTe and Bi₂Te₃.", "With spin–orbit coupling a gap in r²SCAN+rVV10 is usually too narrow, so it needn't be nearer the real one than the gap without."], "caution": "Some of these results are doubtful; see the notes after them.", "values": {"host_band_gap_eV": 0.24, "stable_charges": [1, 0], "transition_levels": [{"charges": "+1/0", "above_valence_band_eV": 0.24, "below_conduction_band_eV": 0.0, "kind": "shallow donor"}], "formation_energy_with_fermi_level_at_valence_band_top_eV": {"+1": 1.54, "0": 1.78}, "formation_energy_with_fermi_level_in_mid_gap_eV": 1.66, "growth_for_these_energies": {"favours_the_defect": "most", "chemical_potentials_from_elements_at_0_K_eV": {"O": -6.05, "Bi": -0.78}, "in_equilibrium_with": ["elemental Mg", "solid MgO from the Materials Project"]}}, "structure": {"cell": {"a": 4.647, "c": 7.373}, "sites": [["Mg", "1a", 0, 0, 0], ["Mg", "2d", "1/3", "2/3", 0.3711], ["Bi", "2d", "1/3", "2/3", 0.7773]], "relaxed_in": "r²SCAN+rVV10", "starting_structure": "a calculated one from the Materials Project"}, "ground_state": {"method": "r²SCAN+rVV10", "program": "our DFT code", "energy_above_hull_meV_per_atom": 0, "magnetic_order": "none"}, "notes_on_the_results": {"notes": ["Aligned by the mean electrostatic potential, HSE06's valence-band top lies 0.14 eV below r²SCAN+rVV10's, and its conduction-band bottom 0.08 eV below r²SCAN+rVV10's, whose gap is 0.19 eV with the supercell's settings. Spin–orbit coupling is left out, and may narrow that gap by up to about 1 eV. Unless it is said below, a deep level stays put while those edges move, so its depth changes by that edge's shift.", "The level (+1/0) is shallow: no deeper state of its electron was found by a search that began in PBEsol, and a hydrogen-like model with a calculated band mass of 0.18 free-electron masses binds it by under 0.01 eV.", "At a charge of +1, it has 4 Mg at 2.04 Å, where Bi had 7 Mg at 2.90 to 3.15 Å (of which 3 Mg are now 4.41 to 4.52 Å away), and lies 1.4 Å off the site.", "At a charge of +1 at least one starting structure didn't settle, or rearranged the whole cell, and is left out.", "With the Fermi level at the valence-band top, the formation energy is 2.92 eV at a charge of −1. By these runs that charge is never stable, and in a larger cell the defect may not keep it.", "The remaining notes are on the crystal's structure and ground state.", "Spin–orbit coupling takes the ground state's density of states at the Fermi level from 0.00 to 0.03 per eV per atom."], "on_the_method": {"known_error": "Twenty donors' levels were 0.15 eV from measured ones on average, but the seven deeper than 0.1 eV were 0.4 off and the worst 1.4; formation energies were 0.5 eV off for Schottky and Frenkel pairs, nearly all in halides, and a like calculation of neutral oxygen vacancies was 0.8 eV off."}}, "run_times": {"this_property": ["Our DFT code, r²SCAN single point, 2 runs (5 atoms): 4 s (75 k-points) and 11 s (320 k-points) on 4 vCPUs (Intel Xeon).", "Our DFT code, r²SCAN single point with band energies, 4 runs (5 atoms, 240 k-points): from 4 s (bands at 4 k-points) to 10 s (bands at 118 k-points) on 4 vCPUs, summing to 24 s.", "Our DFT code, HSE06 single point with band energies, 4 runs (5 atoms, 144 k-points): from 16 s (bands at 2 k-points) to 49 s (bands at 4 k-points) on 16 vCPUs, summing to 2.3 min.", "Our DFT code, r²SCAN single point with band energies (5 atoms, 196 k-points, bands at 4 k-points): 6 s on 4 vCPUs (Intel Xeon).", "Our DFT code, r²SCAN DFPT permittivity and Born charges with their ground state (5 atoms, 75 k-points): 2.3 min on 4 vCPUs (Intel Xeon).", "Our DFT code, r²SCAN DFPT Γ-point phonons with their ground state (5 atoms, 75 k-points): 4.1 min on 4 vCPUs (Intel Xeon).", "pydefect, finite-size charge corrections, 10 runs: 2 to 3 s each on 4 vCPUs (AMD EPYC), summing to 24 s.", "Its runs, timed or not, include those on the perfect crystal, and any on an element, but not those behind its hull of competing phases."]}}